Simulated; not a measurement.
{"step": "SiH3CH3* → CH3* + SiH3*", "covered_by": "F*, 24 in the cell, or 15.7 a nm²", "face": "TaSi₂(10-12)", "about": "Part of a network of reactions for the thermal atomic layer deposition of TaSi2 on itself. The slab was cut from the crystal at rev-vdW-DF2's lattice (a = 4.800, c = 6.586 Å), and is 7.6 Å thick, with its lowest 52% of atoms held and Si outermost. In rev-vdW-DF2 it had the lowest surface energy of 24 endings of 6 low-index faces that aren't polar, each in its smallest cell, at chemical potentials midway between those of the film's equilibria with its two neighbouring solids. In rev-vdW-DF2's tests of this slab with Cl, CO and an adatom, a finer k-mesh than the energies' moved an energy of adsorption by up to 0.009 eV (0.6%), a wider cell (where the site was the same) by 0.01 eV (0.7%), and more held layers by 0.06 eV (3.8%), where the percentages are of those energies' mean size.", "method": "Plane-wave PAW DFT in our DFT code. rev-vdW-DF2 made the structures and vibrations, from starts that learned potentials proposed, and r²SCAN+rVV10, optB88-vdW and RPBE are single points on those structures. optB88-vdW is close kin to rev-vdW-DF2, so their agreement shows little. RPBE has no dispersion, so it binds large fragments too weakly, to the slab and to each other. A star marks what is adsorbed. Energies are electronic, with no zero-point energy unless they say so. PET-MAD ran with D3 dispersion. The slab is Ta27Si60, with its lowest 45 atoms held, in a cell of 1.53 nm² by 25 Å, with a dipole correction. Its k-mesh is 2×2 shifted for structures and 3×3 shifted for energies, which are extrapolated from a Gaussian smearing of 0.2 eV. Each energy had a search for lower electronic states. rev-vdW-DF2's also tested for a magnet, and the other methods have spin only where it found one. In a bond or a structure the slab's atoms are marked (s) and the layer's (l), and z is from the slab's highest atom under the layer alone. Atoms count as bonded within 1.22 times the sum of their covalent radii plus 0.1 Å, and hollows of different stacking aren't told apart. Wavenumbers are with the slab held still, so by the reduced mass the stretch of a bond to one of its atoms is too low, by up to about half where that atom is much the lighter. The layer is held still too, so the stretch of a heavy atom's bond to one of its light atoms can be several times too low. The layer's copies are spectators, and whatever the equation names is added to them. Every structure has that same count, which stay whole on the slab but are arranged anew, and its energy is taken against the layer alone, as its own search arranged it, which needn't be the lowest way. What is added can squeeze the spectators into the rest of a small cell, which can cost more than on a wide face at this coverage. Only a metal atom that is added, bare or in a complex, may bond to spectators, and not if one of its ligands is their like. Any other bond to one counts as another species, and so as another step. Whether such a layer would form, or last at a process's temperature, isn't tested here. Each reactant and product is at its lowest found, in a cell of its own with the whole layer. But SiH3CH3* was sought by landing the free molecule, so a lower form may lie behind a barrier. A path may pass through such a form, and the values still count from the given one.", "the_layer_alone_in_rev-vdW-DF2": {"copies_by_their_bonds": {"F to 1 Si": 12, "F to 1 Si and 1 Ta": 11, "F to 2 Si": 1}, "it_rebuilds_the_face": "It moves atoms of the slab by up to about 1.8 Å."}, "search": "The learned potential PET-MAD began 18 scans and 40 guesses with the bonds half made, tried tops in 112 further arrangements of the spectators, and refined the lowest. DFT tried 1 of its lowest paths, and a lower one may exist. Moves between sites, of the spectators too, are taken to be faster than the step.", "known_errors": ["Against 15 barriers of small molecules on Ru, Rh, Ir and NiAl, derived from measurements (three are those of functionals that match molecular beams, one of them RPBE), the mean absolute error was 0.41 eV (46% of the mean size) in rev-vdW-DF2, 0.50 (55%) in r²SCAN+rVV10, 0.35 (39%) in optB88-vdW and 0.16 (18%) in RPBE. On average rev-vdW-DF2 put the 7 from the gas 0.56 eV (77%) too low, the 5 splittings on the surface 0.29 eV (31%) too low and the 3 recombinations 0.28 eV (22%) too high. In rev-vdW-DF2, 29 differences between them of over 0.2 eV (0.87 on average) were 58% off, and 86% had the right sign. So rev-vdW-DF2 missed our pass mark (0.2 eV and 25%, with differences under 50% off and 85% right in sign). RPBE met it. Trends between faces are barely tested. No measured case had a halogen, a precursor or a large ligand, or was on Mo or a silicide.", "That check is of clean faces. Among spectators only two values were checked, water's binding among O on Ru and CO's barrier to burning among O on Rh (with 0.44 of a layer, against the measured 0.5), and the mean absolute error was 0.18 eV (20% of the mean size) in rev-vdW-DF2, 0.33 (37%) in r²SCAN+rVV10, 0.18 (21%) in optB88-vdW and 0.27 (30%) in RPBE. These are too few for a pass.", "A lower arrangement may exist. A fragment that is no step's reactant has seldom had such a start.", "Of 161 random states and tops on covered faces, a search twice as long from another seed found one lower by over 0.1 eV for 29 (18%), by 1.12 eV at most, and only a higher one for 25. It found one for 1 of the 2 that had none.", "In 14 random cases with no spin in the narrower cells, VASP's r²SCAN+rVV10 gave the saddles' heights over their two ends within 0.008 eV of this program's on average (1.0% of their mean size), and 0.04 eV at worst."], "outcome": "The top is a saddle that was converged on DFT's forces, with a negative curvature along its mode. DFT relaxations from its two sides gave the structures before and after it. Those could stop at 0.05 eV/Å, so either may be a shelf and no true minimum.", "top_above_the_reactants_eV": {"covered": {"r²SCAN+rVV10": 1.64}}, "top_above_the_free_molecule_eV": {"covered": {"r²SCAN+rVV10": 1.16, "optB88-vdW": 1.25, "RPBE": 2.59, "signs": "agree"}}, "top_above_the_products_eV": {"covered": {"r²SCAN+rVV10": 1.77, "optB88-vdW": 1.87, "RPBE": 2.11}}, "reaction_energy_eV": {"covered": {"r²SCAN+rVV10": -0.13, "optB88-vdW": -0.25, "RPBE": -0.26, "signs": "agree"}}, "rates": {"about": "By transition-state theory, at kT/h over the highest in free energy of the top and the two sides, with no tunnelling, diffusion or count of equivalent paths. Where two fragments meet, a constant is per site, and is to be multiplied by both coverages. The adsorbate's atoms vibrate harmonically on a rigid slab, with imaginary modes and those under 50 cm⁻¹ raised to that, which understates the entropy of what is loosely bound. They leave out the layer's own vibrations and the entropy of its arrangements.", "°C": [200, 300, 400], "forward": {"rev-vdW-DF2_zero_point_change_to_the_top_eV": 0.0, "rev-vdW-DF2_prefactor_over_the_top_at_300_°C_per_s": "6.2e+11", "log10_rate_constant_per_s": {"rev-vdW-DF2": [-5.6, -2.5, -0.4], "r²SCAN+rVV10": [-5.6, -2.6, -0.5], "optB88-vdW": [-5.5, -2.5, -0.4], "RPBE": [-7.9, -4.5, -2.0], "range": [2.4, 2.0, 1.6], "range_without_RPBE": [0.1, 0.1, 0.1]}}, "backward": {"rev-vdW-DF2_zero_point_change_to_the_top_eV": 0.01, "rev-vdW-DF2_prefactor_over_the_top_at_300_°C_per_s": "6.7e+11", "log10_rate_constant_per_s": {"rev-vdW-DF2": [-7.9, -4.5, -2.1], "r²SCAN+rVV10": [-7.1, -3.8, -1.5], "optB88-vdW": [-8.2, -4.7, -2.3], "RPBE": [-10.7, -6.8, -4.1], "range": [3.6, 3.0, 2.6], "range_without_RPBE": [1.1, 0.9, 0.8]}}, "from_the_gas": {"about": "Of an ideal gas that is trapped at every collision, and then either leaves or takes this step, on 15 sites a nm². It assumes a free way to where the path begins, which may be a ready hole in the layer, so the real chance may be orders of magnitude lower.", "collisions_per_site_and_s_at_10_Pa": [12000.0, 11000.0, 10000.0], "log10_chance_per_collision_if_the_way_in_is_free": {"rev-vdW-DF2": [-19.4, -16.7, -14.9], "r²SCAN+rVV10": [-17.6, -15.3, -13.7], "optB88-vdW": [-18.7, -16.2, -14.4], "RPBE": [-32.8, -27.9, -24.4], "range": [15.2, 12.6, 10.7], "range_without_RPBE": [1.8, 1.4, 1.2]}}}, "in_rev-vdW-DF2": {"apart": {"SiH3CH3*": "H to 1 Ta", "CH3*": "C to 1 Si", "SiH3*": "Si to 1 Si"}, "along_the_path": {"before": {"eV_against_the_top_on_the_structures_mesh": -0.88, "parting_C1–Si5_Å": 1.86, "bonded": "H to 1 Ta"}, "top": {"eV_against_the_top_on_the_structures_mesh": 0.0, "parting_C1–Si5_Å": 2.06, "bonded": "C to 1 Si; Si to 1 Si and 1 Ta; H to 1 Ta"}, "after": {"eV_against_the_top_on_the_structures_mesh": -0.42, "parting_C1–Si5_Å": 2.96, "bonded": "C to 1 Si; Si to 2 Si and 1 Ta; H to 1 Ta"}}, "at_the_top": {"bonds_to_the_slab_Å": {"C1–Si(s)": [2.35], "Si5–Si(s)": [2.46], "Si5–Ta(s)": [2.79], "H7–Ta(s)": [1.83]}, "own_bonds_Å": {"C1–H2": 1.11, "C1–H3": 1.09, "C1–H4": 1.09, "C1–Si5": 2.06, "Si5–H6": 1.48, "Si5–H7": 1.76, "Si5–H8": 1.48}, "bader_charge_e": -0.04, "bader_charges_e": {"C1": -0.68, "H2": 0.08, "H3": 0.06, "H4": 0.06, "Si5": 2.11, "H6": -0.59, "H7": -0.48, "H8": -0.61}, "work_function_eV": {"the_layer_alone": 6.37, "with_it": 6.04}, "wavenumbers_cm-1": "148i 150 166 178 220 273 420 494 565 635 703 802 864 930 982 1199 1361 1393 1691 2212 2225 2907 3028 3091", "to_the_nearest_spectators_Å": ["H3–F(l) 2.37", "H4–F(l) 2.50", "H4–F(l) 2.57"]}}, "notes": ["The clean face's top is no saddle.", "In RPBE the reactant lies above the free molecule at this structure, so barriers and rates from that state mean little there."], "notes_on_the_results": {"doubts": ["SiH3CH3*, with the layer, moves an atom of the slab by about 1.78 Å, so it doesn't simply lie on the face as that was cut.", "CH3*, with the layer, moves an atom of the slab by about 1.8 Å, so it doesn't simply lie on the face as that was cut.", "SiH3*, with the layer, moves an atom of the slab by about 1.81 Å, so it doesn't simply lie on the face as that was cut.", "The top, with the layer, moves an atom of the slab by about 2.14 Å, so it doesn't simply lie on the face as that was cut."]}, "run_times": ["a search for a fragment's layers with the learned potential PET-MAD (123 atoms): 4,101 s on 16 vCPUs (AMD EPYC).", "anneals by molecular dynamics, and relaxations with a learned potential, and not DFT (111 atoms): 147 s on one shared H100.", "relaxations with a learned potential, and not DFT (111 atoms): 2 s on one shared H100.", "rev-vdW-DF2 relaxation of a slab in our DFT code, 5 runs (111 atoms): 88 to 527 s each on 16 vCPUs (AMD EPYC, Intel Xeon).", "rev-vdW-DF2 single point on a slab in our DFT code, with a search for lower electronic states, 4 runs (111 to 119 atoms): 29 to 1,252 s each on 16 vCPUs (AMD EPYC, Intel Xeon).", "a search for a fragment's poses with the learned potential PET-MAD (95 atoms): 370 s on 16 vCPUs (AMD EPYC).", "a search for a step's saddles with the learned potential PET-MAD, 2 runs (95 to 119 atoms): 1,265 to 2,947 s each on 16 vCPUs (AMD EPYC).", "a search for a fragment's poses among spectators with the learned potential PET-MAD (119 atoms): 1,732 s on 16 vCPUs (Intel Xeon).", "rev-vdW-DF2 search for a saddle and its ends in our DFT code, with the learned potential PET-MAD choosing the steps (119 atoms): 876 s on 16 vCPUs (AMD EPYC).", "r²SCAN+rVV10 single point on a slab in our DFT code, with a search for lower electronic states, 2 runs (111 to 119 atoms): 271 to 518 s each on 16 vCPUs (AMD EPYC, Intel Xeon).", "optB88-vdW single point on a slab in our DFT code, with a search for lower electronic states, 2 runs (111 to 119 atoms): 70 to 118 s each on 16 vCPUs (AMD EPYC).", "RPBE single point on a slab in our DFT code, with a search for lower electronic states, 2 runs (111 to 119 atoms): 65 to 168 s each on 16 vCPUs (AMD EPYC, Intel Xeon).", "rev-vdW-DF2 force constants of an adsorbate by finite differences in our DFT code, 2 runs (119 atoms): 556 to 1,859 s each on 16 vCPUs (AMD EPYC, Intel Xeon)."]}